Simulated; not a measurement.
{"defect": "Ge in place of Si", "place": "0.2 Å into the amorphous SiO₂ from interface 2, amorphous InGaZnO₄ over amorphous SiO₂", "stack": "amorphous SiO₂ on amorphous InGaZnO₄", "series": ["Ge on the Si site of amorphous SiO₂ in a stack of amorphous SiO₂ on amorphous InGaZnO₄, by its depth at interface 2, amorphous InGaZnO₄ over amorphous SiO₂"], "model": "The clean cell has 245 atoms and is 11.0 × 11.0 Å in the plane. It repeats 14 Å of amorphous InGaZnO₄ and 12 Å of amorphous SiO₂, with no vacuum. The periodic stack has 14 Å of amorphous InGaZnO₄ and 12 Å of amorphous SiO₂, with two abrupt interfaces and no hydrogen. Both glasses were melted and quenched together, with walls to keep their cations from mixing, on the learned potential NEP89, and then annealed on the learned potential PET-MAD, while a restraint kept the layers from polarising along the normal. This one was chosen from 8 that r²SCAN relaxed, by their energies, gaps, built-in fields and odd coordinations. r²SCAN aged it by keeping whichever of 644 local disturbances lowered it, and relaxed its atoms and its period at a fixed area. The disorder of so small a cell leaves a built-in field of about 0.6 V/nm in the amorphous SiO₂, in r²SCAN. It is one model of many possible local structures.", "method": "Plane-wave PAW DFT in our DFT code, with waves that fade out about a cutoff of 510 eV and end at 561, the one k-point (¼, ¼, ¼) and 0.01 eV of Gaussian smearing. The meta-GGA r²SCAN and the screened hybrid HSE06 each relaxed all the atoms, at a fixed lattice. The learned potential PET-MAD, which knows no charge, relaxed 48 starts near this site and proposed 10 forms. Rough neutral single points, and then the relaxed states' orbitals, suggested which charges could be stable with the Fermi level between about -1.1 and 4.2 eV on HSE06's scale below. No charge past ±4 was tried, nor past ±2 in a cell that differs from the clean one only by an O atom or an added H. r²SCAN relaxed the likeliest forms, and some that were built by rule, with the charge +4, +3, +2, 0 or −1. In each charge that it held, it also relaxed any new form among the lowest two that another learned potential found from those forms and 32 or more distortions. That search had two rounds, whose starts and forms are counted together, repeats included. The second had more and other distortions, and handed up to twice as many forms to r²SCAN. HSE06 relaxed the lowest of them and further starts, with the charge 0 or −1. Each charge's lowest state was then solved again, in every functional, with a free spin and a search for lower electronic states. A charge counts only if it stays at the defect. Its periodic images are removed by this study's own solution of Komsa and Pasquarello's model, with a Gaussian charge and a fitted dipole between layers of calculated permittivity, lined up at the far atoms. As a check, HSE06 relaxed each state again in a cell of twice the area, without that search. A layer's band edges are calculated apart, in the same functional on a k-mesh, and lined up by the potential at its inner atoms. They are the bulk material's, and lack a thin layer's confinement, though a monolayer's are those of the lone sheet. A crystal's have r²SCAN's shift from spin–orbit coupling, which nothing else has, and a glass's lie in the tails of its bands. No energy has vibrations or temperature.", "known_errors": "Against 10 measured levels of dangling bonds at Si and SiC under SiO₂, HSE06 was 0.58 eV off on average (28% of the gap). That failed our check, as it did no better between like cases than predicting no change. On Si its +1/0 levels were on average 0.31 eV too low (28%), and its 0/−1 levels 0.13 eV too high (12%). On SiC those of a C adatom over a second-layer C, which may not be the measured centre, were 2.01 eV too high (62%). Against 46 measured levels of main-group defects in bulk crystals, placed in the middle of such stacks' channels, HSE06 gave a value for 43, and was 0.13 eV off on average (7% of the gap). That missed our marks, but beat predicting no change between like cases. Against 24 measured levels of transition metals placed likewise, HSE06 was 0.18 eV off on average (13% of the gap). That passed our check. Against 9 measured levels in insulators, which are less surely assigned, HSE06 gave a value for 7, and was 0.54 eV off on average (8% of the insulator's calculated gap), mostly too low. That missed our marks, but beat predicting no change between like cases. Against 36 measured valence offsets at insulators, HSE06 was 0.73 eV off on average (36% of their size), mostly too low. That missed our marks, but beat predicting no change between like cases. HSE06's isotropic hyperfine couplings were a median of 22% from 9 measured ones. That missed our marks, but beat predicting no change between like cases. This stack's HSE06 barrier for holes from amorphous InGaZnO₄ into amorphous SiO₂, as a mean over its interfaces, is 0.81 eV (51%) under one laboratory's measurement. A 4×4 k-mesh moved r²SCAN's formation energies of seven defects by up to 0.03 eV (about 1%) in a stack on Si that is 12 Å wide, and a Si vacancy's by 0.18 eV (about 5%) in one of 11 Å. The search for forms had one round unless the method says two, and it can miss a lower one, above all in a glass. After one round, a harder search put some charge over 0.1 eV lower in r²SCAN in 18 of 70 random defects, by 0.55 eV on average (19% of those formation energies) and up to 1.3. After two, a third round did so in 8 of 50 others, by 0.47 eV on average (23% of those formation energies) and up to 1.0. A state with fewer than two unpaired electrons had our DFT code's light search for lower electronic states, and its standard one lowered none of 180 such states. In 139 defects, VASP's r²SCAN levels on the same structures differed by 0.02 eV on average (0.8% of the first layer's HSE06 gap).", "notes": ["None of the other charges that were tried gave HSE06 a deep level in that range. This cell can't show a shallow level.", "The defect may have further levels in its own layer's wider gap, since a charge whose orbital lies in the bands of amorphous InGaZnO₄ can't be kept on it here."], "conventions": "Edges, levels and orbitals count from each functional's own valence edge of amorphous InGaZnO₄, where that layer comes nearest to the defect. A formation energy has the Fermi level there, and exchanges atoms with Ge and Si. A solid element has its r²SCAN structure, a dense k-mesh, and no spin unless it's Cr, Mn, Fe, Co or Ni. Atoms keep their numbers in the clean stack. The near atoms' places count from the defect's centre, with z across the layers. Each is at its periodic image nearest that, so a bond may cross the cell's edge. An IAO charge is an atom's charge in our DFT code's intrinsic atomic orbitals.", "the_site_in_the_clean_stack_in_HSE06": {"atoms": [{"atom": "Si155", "bonds_angstrom": ["O 1.615", "O 1.620", "O 1.642", "O 1.654"], "bond_angles_degrees": [96.2, 105.1, 109.6, 111.1, 116.7, 117.8], "iao_charge": 1.76}]}, "band_edges_eV": {"HSE06": {"amorphous InGaZnO₄": {"valence": 0.0, "conduction": 2.62}, "amorphous SiO₂": {"valence": -1.14, "conduction": 6.33}}, "HISS": {"amorphous InGaZnO₄": {"valence": 0.0, "conduction": 3.55}, "amorphous SiO₂": {"valence": -1.3, "conduction": 7.24}}, "TASK": {"amorphous InGaZnO₄": {"valence": 0.0, "conduction": 2.47}, "amorphous SiO₂": {"valence": -1.36, "conduction": 7.14}}, "r²SCAN": {"amorphous InGaZnO₄": {"valence": 0.0, "conduction": 1.51}, "amorphous SiO₂": {"valence": -1.15, "conduction": 5.21}}}, "lowest held charges as the Fermi level rises through the gap of amorphous InGaZnO₄": {"HSE06": ["0"], "HISS": ["0"], "TASK": ["0"], "r²SCAN": ["0"]}, "charge_states": [{"charge": "0", "formation_energy_eV": {"HSE06": 3.54, "HISS": 3.7, "r²SCAN": 3.6}, "in_HSE06": {"net_spin_moment_mu_B": 0, "atoms": [{"atom": "Ge246", "bonds_angstrom": {"O132": 1.721, "O90": 1.739, "O228": 1.754, "O87": 1.765}, "bond_angles_degrees": [91.9, 104.3, 108.9, 112.7, 118.7, 119.8], "iao_charge": 1.63}], "new_bonds_angstrom": {"O87–Ge246": 1.77, "O90–Ge246": 1.74, "O132–Ge246": 1.72, "O228–Ge246": 1.75}, "largest_move_of_a_host_atom_angstrom": {"within 5 Å": 0.16, "beyond": 0.08}, "included_correction_for_periodic_images_eV": 0.0, "near_atoms_angstrom": {"Ge246": [0.0, 0.0, 0.0], "O132": [-0.18, -0.4, -1.66], "O90": [-1.36, 0.67, 0.85], "O228": [0.95, 1.46, 0.25], "O87": [0.87, -1.37, 0.68], "In39": [-0.54, 2.66, 1.2], "Zn43": [2.97, -1.07, 0.81], "Ga8": [0.38, -3.1, 0.96], "O217": [-2.96, 0.49, -1.31], "Si163": [0.2, -0.82, -3.18], "O138": [3.2, 0.0, -0.76], "O133": [0.06, -0.36, 3.41], "In21": [2.79, 2.09, -0.44], "Zn59": [-2.95, 0.69, 2.23], "Si152": [-3.69, -0.83, -0.67], "O118": [-2.95, -2.27, -0.99], "O222": [-3.76, -0.71, 0.95]}}, "change of HSE06's formation energy in a cell of twice the area, eV": 0.0, "higher_forms_without_the_electronic_search": {"r²SCAN": [{"eV_higher": 0.37, "net_spin_moment_mu_B": 0, "new_bonds_angstrom": {"Ga8–O90": 1.88, "In23–O185": 2.2, "O87–Ge246": 1.79, "O90–Ge246": 1.74, "O132–Ge246": 1.71, "O228–Ge246": 1.78}, "broken_bonds_angstrom": {"Ga8–O185": 3.21, "In39–O90": 3.89, "Zn59–O90": 3.17}}, {"eV_higher": 2.18, "net_spin_moment_mu_B": 0, "new_bonds_angstrom": {"O87–Ge246": 1.74, "O132–Ge246": 1.71, "O138–Ge246": 1.81, "O228–Ge246": 1.72}, "broken_bonds_angstrom": {"In21–O138": 2.99, "Zn59–O117": 2.45}}]}}], "to_add_to_HSE06's_formation_energies_eV": {"with Si from amorphous SiO₂ that is in equilibrium with the element O": -8.58}, "charges_tried_and_not_held": {"HSE06": {"−1": "an electron lay in the stack's own empty states, wholly or in part"}, "r²SCAN": {"+4": "a hole lay in the stack's own filled states, wholly or in part", "+3": "a hole lay in the stack's own filled states, wholly or in part", "+2": "a hole lay in the stack's own filled states, wholly or in part", "−1": "an electron lay in the stack's own empty states, wholly or in part"}}, "agreement_of_the_functionals": {"formation_energies_of_one_sign": "1 of 1"}, "run_times": ["r²SCAN relaxation in our DFT code (245 atoms): 102 s on 16 vCPUs (AMD EPYC).", "search of the defect's forms with the learned potential PET-MAD, 2 runs (245 atoms): 180 to 236 s each on 16 vCPUs (AMD EPYC).", "r²SCAN single point with a search for lower states in our DFT code (245 atoms): 126 s on 16 vCPUs (AMD EPYC).", "r²SCAN rough single points on the proposed forms in our DFT code, 2 runs (245 atoms): 37 to 137 s each on 16 vCPUs (AMD EPYC 9755).", "r²SCAN relaxation in our DFT code, 11 runs (245 atoms): 13 to 24 s each on one H100.", "relaxations with a learned potential, and not DFT, 2 runs (245 atoms): 7 to 13 s each on one shared H100.", "r²SCAN single point with a search for lower states in our DFT code (245 atoms): 13 s on one H100.", "HSE06 relaxation in our DFT code (245 atoms): 22 s on one H200.", "HSE06 single point with a search for lower states in our DFT code (245 atoms): 39 s on one H200.", "HSE06 relaxation in our DFT code, 4 runs (245 to 490 atoms): 17 to 40 s each on one H100.", "HSE06 single point with a search for lower states in our DFT code (245 atoms): 36 s on one H100.", "HISS single point with a search for lower states in our DFT code (245 atoms): 52 s on one H100.", "HISS single point with a search for lower states in our DFT code (245 atoms): 61 s on one H200.", "TASK single point with a search for lower states in our DFT code (245 atoms): 13 s on one H100.", "TASK single point with a search for lower states in our DFT code (245 atoms): 119 s on 16 vCPUs (AMD EPYC)."]}